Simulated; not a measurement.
{"formula": "Na3PO2S2", "space_group": "Pbca", "property": "effective masses", "method": {"name": "r²SCAN without spin–orbit coupling or phonons, as the bare bands' conductivity masses, averaged over each edge's carriers at 300 K", "program": "The DFT code and BoltzTraP2 26.3.1", "known_error": "We have no test on bands as narrow as its holes', whose masses depend strongly on the functional, and whose real carriers often hop as small polarons, while in our tests the electrons' masses of 12 semiconductors were 8% off HSE06's."}, "notes": ["A carrier's mass is the harmonic mean over directions.", "The distance to the next band is the least at one k-point, among the states within 0.1 eV of the edge.", "The remaining notes are on the crystal's structure and ground state.", "The gap in r²SCAN is typically 20 to 30% too narrow, by our tests."], "structure": {"cell": {"a": 5.843, "b": 17.423, "c": 11.295}, "sites": [["Na", "8c", 0.1445, 0.0561, 0.1709], ["Na", "8c", 0.1906, 0.7378, 0.1196], ["Na", "8c", 0.2333, 0.5915, 0.8772], ["P", "8c", 0.1726, 0.11, 0.4408], ["O", "8c", 0.0883, 0.6157, 0.0618], ["O", "8c", 0.2387, 0.5423, 0.3679], ["S", "8c", 0.1871, 0.71, 0.3753], ["S", "8c", 0.2265, 0.6, 0.6168]], "relaxed_in": "r²SCAN", "starting_structure": "a measured one from the Crystallography Open Database"}, "values": {"electron_mass_mₑ": 0.49, "electron_masses_by_direction_mₑ": {"along c": 0.36, "along b": 0.49, "along a": 0.8}, "electron_density_of_states_mass_mₑ": 0.5, "effective_density_of_conduction_states_at_300_K_per_cm3": 8.9e+18, "conduction_bottom_at": "Γ", "distance_to_the_next_conduction_band_eV": 0.35, "hole_mass_mₑ": 10, "hole_masses_by_direction_mₑ": {"along c": 6.6, "along a": 9.3, "along b": 29}, "hole_density_of_states_mass_mₑ": 9.4, "effective_density_of_valence_states_at_300_K_per_cm3": 7.2e+20, "valence_top_at": "Γ", "distance_to_the_next_valence_band_eV": 0.0}, "ground_state": {"method": "r²SCAN", "program": "dft", "energy_above_hull_meV_per_atom": 4, "magnetic_order": "none"}, "notes_on_the_results": {"notes": ["The interpolation failed our checks on a uniform k-mesh of 48 points, so these masses are from one of 120, with any finer points near the band edges."]}, "run_times": {"this_property": ["r²SCAN single point with band energies, 14 runs (64 atoms, 8 k-points): from 15 s (bands at 16 k-points) to 4.1 min (bands at 320 k-points) on 16 vCPUs, summing to 25 min.", "BoltzTraP2, band interpolation and Boltzmann transport, 2 runs (64 atoms, 18 bands): 10 s (405 irreducible k-points) and 36 s (1,149 irreducible k-points) on 4 vCPUs (AMD EPYC).", "Together these used 6.6 vCPU-hours."]}}